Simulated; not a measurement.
{"series": "Guests making the same hops into vacancies of amorphous TaC, in which only the guest changes", "guest": "W", "host": "amorphous TaC", "what": "One W atom on a site of Ta, hopping into a vacancy of that site's element beside it. A real glass needn't diffuse by vacancies, which can close up, above all when it's warm.", "method": "Plane-wave PAW DFT in our DFT code, in neutral cells at the host's own lattice, with a Gaussian smearing of 0.1 eV and no vibrational terms. r²SCAN relaxed the atoms to about 0.025 eV/Å, and ran climbing-image elastic bands to 0.06, at the one k-point (¼, ¼, ¼) and without the program's default test that a top has only one unstable direction. Its energies are single points with a search for lower electronic states, on a shifted 2×2×2 mesh, with a smooth cutoff centred on 510 eV, and are extrapolated to no smearing. PBEsol and RPBE have the same structures, scaled to the host's volume in that functional, with no relaxation or search of their own, so a very low barrier can come out negative. They start from r²SCAN's state, or for a foreign guest from V to Ni afresh, with a moment on it.", "search": "The learned potential PET-MAD-S 1.6 tried 24 random vacancies, each with up to three of its nearest like atoms. 20 stayed open at both ends of a hop with a barrier, and each took its easiest such hop. r²SCAN ran 12 of them for the host's own atom, and these are among those that it confirmed. So they aren't a fair sample of all its sites, and probably favour that atom over a guest. A guest starts from that atom's band. The potential also relaxed three bowed paths for it, and r²SCAN ran the lowest that went another way, if that was about as low. Other neighbours' hops, and the vacancy's way back round the guest, weren't tried.", "definitions": "The substitution energy is that of exchanging a host atom for the guest, with both elements as reservoirs. It and the binding count from any lower state to which the host relaxed once its atom was put back (host_settled_by_eV). A vacancy's formation energy is against its own element too. The binding is positive where the guest makes the vacancy cheaper to form. The barrier is the path's top over its start. The activation over the host's own atom is the guest's barrier, less that atom's on the same hop and less the binding. An element's reference is its crystal, relaxed in each functional: body-centred cubic W; body-centred cubic Ta. A rate is (kT/h) exp(−barrier/kT), with that prefactor assumed, for a guest that is already at the start. It ignores the hop back, and so is no rate of diffusion. Neighbours lie within 0.45 Å of the sum of the two covalent radii. Charges and volumes are Bader's, and are null where the program warned of unstable basins at or beside the guest, and for Be, whose charges proved erratic. Moments are Hirshfeld's, and in a host that is otherwise no magnet a small one on the cell alone may be an artefact. atoms_near lists those within 3.6 Å of the guest, by their x, y and z from it in Å. band is at the one k-point, and gives each image's distance of the guest from its start in Å, and its energy in eV. Of the other bands, an unfinished one was usually stopped as too high, so its top is no saddle, and one to no well ends under 0.05 eV below its top. band's_warnings are the program's own codes. estimated_change_at_a_relaxed_volume_eV comes from the pressures and the bulk modulus, and isn't included in any value.", "lab_check": "This sort of host hasn't been checked. In metallic glasses, changes between guests in the main method's mean activation over the host's own atom missed those in measured activation energies of diffusion by 105% of their size.", "known_errors": "Sites differ, and one guest's barriers in one host scatter by a median 60% of their mean. A missed path leaves a barrier too high. Twice as many bowed paths from another seed moved 48 barriers by a mean of 0.000 eV (0.0% of their mean size). Going from the one k-point to the mesh moved 1309 barriers of voids and vacancies by a mean of 0.05 eV (5% of their mean size), and a 3×3×3 mesh then moved 16 voids' barriers by a mean of 0.02 eV (1% of their mean size). VASP's r²SCAN, on the same structures, differed from 23 barriers by a mean of 0.005 eV (0.5% of their mean size). The test of a top's order left 13 voids' barriers unchanged, 12 of them in metallic glasses. Three more, in trial cells of nitrides, gave no comparison, as the repeat found a lower start. No larger cell was tried.", "the_host": {"cells": "3 periodic cells with no surface, chosen from four or five for a low energy and no strong Bragg peak, though so small a cell can be partly ordered or demixed. Learned potentials quenched them from the melt (NEP89, under 1 GPa, at about 800 K/ps; PET-MAD-S 1.6 at about 400 K/ps). The learned PET-MAD-S 1.6 annealed each briefly and kept whichever of 440 or more local disturbances, swaps of unlike atoms among them, lowered it, and r²SCAN relaxed it to about zero stress. Such a glass can still settle further, and a deposited film can be more porous, less pure or crystalline.", "atoms_in_a_cell": {"C": 56, "Ta": 56}, "in_r²SCAN_without_spin": {"density_g_cm3": 13.17, "one_cell's_rough_bulk_modulus_GPa": 240, "states_at_the_Fermi_level_per_eV_and_atom": 0.29, "mean_Bader_charges_e": {"C": -1.66, "Ta": 1.66}}}, "over_the_hops": {"on_Ta_sites": {"substitution_energy_eV": {"count": 4, "mean": {"r²SCAN": 1.2, "PBEsol": 1.06, "RPBE": 1.07}, "r²SCAN's_range": [1.07, 1.29], "r²SCAN's_standard_error": 0.05, "methods'_agreement_beyond_0.05_eV": {"on_each_member's_sign": {"agree": 4, "disagree": 0}, "on_each_pair's_order": {"agree": 5, "disagree": 0, "too_close_to_tell": 1}}}, "binding_to_the_vacancy_eV": {"count": 4, "mean": {"r²SCAN": -0.14, "PBEsol": -0.1, "RPBE": -0.1}, "r²SCAN's_range": [-0.22, -0.06], "r²SCAN's_standard_error": 0.04, "methods'_agreement_beyond_0.05_eV": {"on_each_member's_sign": {"agree": 2, "disagree": 0, "too_close_to_tell": 2}, "on_each_pair's_order": {"agree": 4, "disagree": 0, "too_close_to_tell": 2}}}, "barrier_eV": {"count": 4, "mean": {"r²SCAN": 1.6, "PBEsol": 1.66, "RPBE": 1.55}, "r²SCAN's_range": [1.3, 1.78], "r²SCAN's_standard_error": 0.11, "methods'_agreement_beyond_0.05_eV": {"on_each_member's_sign": {"agree": 4, "disagree": 0}, "on_each_pair's_order": {"agree": 5, "disagree": 0, "too_close_to_tell": 1}}}, "activation_over_the_host's_own_atom_eV": {"count": 4, "mean": {"r²SCAN": 0.31, "PBEsol": 0.28, "RPBE": 0.26}, "r²SCAN's_range": [0.05, 0.51], "r²SCAN's_standard_error": 0.1, "methods'_agreement_beyond_0.05_eV": {"on_each_member's_sign": {"agree": 3, "disagree": 0, "too_close_to_tell": 1}, "on_each_pair's_order": {"agree": 6, "disagree": 0}}}}}, "hops": [{"hop": 1, "cell": 1, "between_sites_of": "Ta", "barrier_eV": {"r²SCAN": 1.3, "PBEsol": 1.36, "RPBE": 1.37}, "end_over_start_eV": {"r²SCAN": -0.04, "PBEsol": 0.09, "RPBE": 0.07}, "substitution_energy_eV": {"r²SCAN": 1.18, "PBEsol": 1.04, "RPBE": 1.05}, "binding_to_the_vacancy_eV": {"r²SCAN": -0.06, "PBEsol": -0.03, "RPBE": 0.04}, "activation_over_the_host's_own_atom_eV": {"r²SCAN": 0.41, "PBEsol": 0.34, "RPBE": 0.34}, "barrier_of_the_host's_own_atom_eV": {"r²SCAN": 0.95, "PBEsol": 1.05, "RPBE": 0.99}, "log10_of_the_hop's_rate_per_s": {"100 °C": {"r²SCAN": -4.7, "PBEsol": -5.5, "RPBE": -5.5, "spread": 0.8}, "400 °C": {"r²SCAN": 3.4, "PBEsol": 3.0, "RPBE": 2.9, "spread": 0.5}}, "in_r²SCAN": {"with_no_vacancy": {"distance_from_the_site_Å": 0.1, "neighbours": {"C": {"count": 5, "shortest_Å": 2.11, "mean_Å": 2.34}, "Ta": {"count": 10, "shortest_Å": 2.9, "mean_Å": 3.1}}, "charge_e": 0.88, "volume_Å³": 15.8, "moment_μB": 0.0}, "at_the_start": {"neighbours": {"C": {"count": 4, "shortest_Å": 1.95, "mean_Å": 2.08}, "Ta": {"count": 9, "shortest_Å": 2.96, "mean_Å": 3.2}}, "charge_e": 1.41, "volume_Å³": 14.6, "moment_μB": 0.0, "atoms_near": "C -1.52 0.02 1.22; C -1.06 -1.47 -0.84; C 1.25 -0.98 1.40; C 0.57 1.81 -1.24; Ta 0.68 -2.85 0.42; Ta -0.45 -1.15 2.70; Ta 0.07 3.03 0.43; Ta 2.95 -0.99 0.09; Ta 1.80 0.94 2.42; C 2.68 0.00 -1.81; Ta 2.78 1.73 -0.32; Ta -1.40 1.75 2.41; Ta -0.32 -2.22 -2.62; Ta 1.13 0.95 -3.13"}, "at_the_top": {"neighbours": {"C": {"count": 5, "shortest_Å": 1.89, "mean_Å": 2.22}, "Ta": {"count": 8, "shortest_Å": 2.99, "mean_Å": 3.36}}, "charge_e": 1.66, "volume_Å³": 14.3, "moment_μB": 0.0, "atoms_near": "C 0.03 -1.64 -0.95; C 0.35 -0.41 1.89; C -1.08 1.14 -1.50; C 2.08 1.27 -0.55; C -1.97 0.07 -1.66; C -2.73 0.02 1.06; Ta 0.52 2.48 -1.58; Ta -0.20 -0.33 -3.02; C -0.46 2.55 1.61; Ta -1.68 -0.95 2.62; C -0.27 3.23 0.36; Ta 1.69 2.57 1.10; Ta 0.26 1.28 3.17; Ta -0.87 -3.47 0.00"}, "moving_most_across_the_top": "the guest", "at_the_end": {"neighbours": {"C": {"count": 5, "shortest_Å": 1.99, "mean_Å": 2.09}, "Ta": {"count": 8, "shortest_Å": 2.85, "mean_Å": 3.28}}, "charge_e": 1.66, "volume_Å³": 13.5, "moment_μB": 0.0}, "jump_Å": 2.63, "neighbours_left_behind": 10, "other_atoms_that_moved_over_1_Å": ["C 1.2"], "band": [[0.0, 0.0], [0.2, 0.09], [0.9, 1.08], [1.5, 0.76], [1.9, 1.32], [2.4, 0.4], [2.6, -0.02]], "moved_with_spin": false, "rise_in_the_cell's_pressure_from_start_to_top_GPa": 0.17, "estimated_change_at_a_relaxed_volume_eV": {"barrier": 0.0}}}, {"hop": 2, "cell": 2, "between_sites_of": "Ta", "barrier_eV": {"r²SCAN": 1.55, "PBEsol": 1.52, "RPBE": 1.46}, "end_over_start_eV": {"r²SCAN": -0.3, "PBEsol": 0.07, "RPBE": -0.2}, "substitution_energy_eV": {"r²SCAN": 1.07, "PBEsol": 0.94, "RPBE": 0.95}, "binding_to_the_vacancy_eV": {"r²SCAN": -0.2, "PBEsol": -0.19, "RPBE": -0.19}, "activation_over_the_host's_own_atom_eV": {"r²SCAN": 0.28, "PBEsol": 0.23, "RPBE": 0.23}, "barrier_of_the_host's_own_atom_eV": {"r²SCAN": 1.48, "PBEsol": 1.48, "RPBE": 1.42}, "vacancy's_formation_energy_with_no_guest_eV": {"r²SCAN": 2.58, "PBEsol": 2.63, "RPBE": 2.32}, "log10_of_the_hop's_rate_per_s": {"100 °C": {"r²SCAN": -8.1, "PBEsol": -7.6, "RPBE": -6.8, "spread": 1.3}, "400 °C": {"r²SCAN": 1.5, "PBEsol": 1.8, "RPBE": 2.2, "spread": 0.7}}, "in_r²SCAN": {"with_no_vacancy": {"distance_from_the_site_Å": 0.1, "neighbours": {"C": {"count": 5, "shortest_Å": 2.16, "mean_Å": 2.22}, "Ta": {"count": 10, "shortest_Å": 2.71, "mean_Å": 3.09}}, "charge_e": 1.1, "volume_Å³": 13.9, "moment_μB": 0.0}, "at_the_start": {"neighbours": {"C": {"count": 5, "shortest_Å": 2.07, "mean_Å": 2.21}, "Ta": {"count": 9, "shortest_Å": 2.87, "mean_Å": 3.13}}, "charge_e": 1.3, "volume_Å³": 14.0, "moment_μB": 0.0, "atoms_near": "C 0.10 -0.65 1.96; C -1.13 1.81 0.05; C 1.73 1.09 0.83; C -0.95 -2.03 -0.55; C 0.76 0.55 -2.16; Ta 2.40 -0.88 1.29; Ta 0.31 2.50 1.52; Ta -1.27 -2.21 1.50; Ta -0.43 -1.53 -2.56; Ta 2.03 2.02 -1.13; Ta 1.09 -2.93 -0.32; C 0.36 1.91 -2.61; Ta -2.70 1.38 -1.30; Ta -3.04 -1.32 -0.73; C -2.97 -1.03 1.39; Ta 2.62 -0.69 -2.13; C -2.18 -0.24 -2.72"}, "at_the_top": {"neighbours": {"C": {"count": 4, "shortest_Å": 2.05, "mean_Å": 2.15}, "Ta": {"count": 9, "shortest_Å": 2.69, "mean_Å": 3.17}}, "charge_e": 1.32, "volume_Å³": 14.2, "moment_μB": 0.0, "atoms_near": "C -0.26 2.01 -0.27; C 0.86 -0.56 1.78; C -0.15 -2.03 -0.81; C -1.87 -0.86 1.02; Ta -0.37 -2.35 1.27; Ta -2.27 -1.28 -1.06; Ta -1.95 1.56 -1.57; C 1.63 0.64 -2.47; Ta 1.21 2.52 1.24; C 2.77 1.28 0.59; C -1.27 -0.11 -2.85; Ta 0.45 -1.43 -2.77; Ta 2.96 -0.71 1.07; Ta 1.93 -2.84 -0.55; C -0.45 2.03 2.85; Ta -3.31 0.58 1.23"}, "moving_most_across_the_top": "the guest", "at_the_end": {"neighbours": {"C": {"count": 5, "shortest_Å": 2.01, "mean_Å": 2.1}, "Ta": {"count": 8, "shortest_Å": 2.88, "mean_Å": 3.11}}, "charge_e": 1.56, "volume_Å³": 12.7, "moment_μB": 0.0}, "jump_Å": 2.41, "neighbours_left_behind": 8, "other_atoms_that_moved_over_1_Å": [], "band": [[0.0, 0.0], [0.3, 0.62], [0.9, 1.47], [1.2, 1.35], [1.7, 0.87], [2.2, -0.06], [2.3, -0.3], [2.3, -0.19], [2.4, -0.39]], "moved_with_spin": false, "rise_in_the_cell's_pressure_from_start_to_top_GPa": 0.33, "estimated_change_at_a_relaxed_volume_eV": {"barrier": 0.03}}}, {"hop": 3, "cell": 2, "between_sites_of": "Ta", "barrier_eV": {"r²SCAN": 1.78, "PBEsol": 1.75, "RPBE": 1.64}, "end_over_start_eV": {"r²SCAN": -1.17, "PBEsol": -0.87, "RPBE": -1.06}, "substitution_energy_eV": {"r²SCAN": 1.27, "PBEsol": 1.09, "RPBE": 1.12}, "binding_to_the_vacancy_eV": {"r²SCAN": -0.22, "PBEsol": -0.2, "RPBE": -0.19}, "activation_over_the_host's_own_atom_eV": {"r²SCAN": 0.51, "PBEsol": 0.48, "RPBE": 0.44}, "barrier_of_the_host's_own_atom_eV": {"r²SCAN": 1.49, "PBEsol": 1.47, "RPBE": 1.4}, "vacancy's_formation_energy_with_no_guest_eV": {"PBEsol": 3.8, "RPBE": 3.34}, "log10_of_the_hop's_rate_per_s": {"100 °C": {"r²SCAN": -11.1, "PBEsol": -10.8, "RPBE": -9.3, "spread": 1.8}, "400 °C": {"r²SCAN": -0.2, "PBEsol": 0.0, "RPBE": 0.8, "spread": 1.0}}, "in_r²SCAN": {"with_no_vacancy": {"distance_from_the_site_Å": 0.1, "neighbours": {"C": {"count": 5, "shortest_Å": 2.08, "mean_Å": 2.18}, "Ta": {"count": 9, "shortest_Å": 2.83, "mean_Å": 3.13}}, "charge_e": 1.39, "volume_Å³": 13.7, "moment_μB": 0.0}, "at_the_start": {"neighbours": {"C": {"count": 5, "shortest_Å": 2.05, "mean_Å": 2.17}, "Ta": {"count": 9, "shortest_Å": 2.87, "mean_Å": 3.23}}, "charge_e": 1.58, "volume_Å³": 14.0, "moment_μB": 0.0, "atoms_near": "C 1.64 -1.18 0.36; C -1.19 -1.07 1.32; C -0.48 -1.56 -1.47; C -0.32 1.40 -1.68; C -1.18 1.67 1.12; Ta -1.89 -0.09 -2.16; Ta -2.91 0.42 0.50; Ta -0.67 0.56 2.93; C 1.57 1.44 2.25; Ta 1.11 -2.80 -0.82; Ta -1.75 -2.75 -0.04; Ta 0.81 -2.31 2.17; C -2.32 -0.89 2.15; Ta 1.25 2.78 -1.40; Ta -1.78 2.88 -0.67"}, "at_the_top": {"neighbours": {"C": {"count": 4, "shortest_Å": 2.0, "mean_Å": 2.13}, "Ta": {"count": 8, "shortest_Å": 2.83, "mean_Å": 3.44}}, "charge_e": 1.63, "volume_Å³": 14.8, "moment_μB": 0.0, "atoms_near": "C 0.33 -1.97 0.14; C 1.38 0.89 -1.16; C 0.60 0.73 1.93; C -1.59 0.61 -1.63; Ta -0.31 2.26 -1.68; C -2.46 0.98 1.21; Ta -1.42 -0.23 2.66; C 0.95 -0.31 2.90; Ta -1.02 2.67 1.73; C 1.95 1.96 -1.99; C 0.31 3.50 0.20; Ta 1.90 2.63 1.41; C 3.26 -1.17 0.79"}, "moving_most_across_the_top": "the guest", "at_the_end": {"neighbours": {"C": {"count": 5, "shortest_Å": 1.89, "mean_Å": 2.09}, "Ta": {"count": 8, "shortest_Å": 2.89, "mean_Å": 3.28}}, "charge_e": 1.6, "volume_Å³": 13.8, "moment_μB": 0.0}, "jump_Å": 2.74, "neighbours_left_behind": 10, "other_atoms_that_moved_over_1_Å": [], "band": [[0.0, 0.0], [0.1, 0.52], [0.1, 0.65], [0.2, 1.38], [0.5, 0.73], [0.6, 0.9], [1.0, 1.47], [1.6, 1.86], [2.4, 0.44], [2.8, -0.9], [2.7, -1.32]], "moved_with_spin": false, "rise_in_the_cell's_pressure_from_start_to_top_GPa": 0.38, "estimated_change_at_a_relaxed_volume_eV": {"barrier": 0.02}}}, {"hop": 4, "cell": 3, "between_sites_of": "Ta", "barrier_eV": {"r²SCAN": 1.75, "PBEsol": 2.02, "RPBE": 1.73}, "end_over_start_eV": {"r²SCAN": 0.26, "PBEsol": 0.34, "RPBE": 0.25}, "substitution_energy_eV": {"r²SCAN": 1.29, "PBEsol": 1.17, "RPBE": 1.16}, "binding_to_the_vacancy_eV": {"r²SCAN": -0.07, "PBEsol": -0.01, "RPBE": -0.04}, "activation_over_the_host's_own_atom_eV": {"r²SCAN": 0.05, "PBEsol": 0.07, "RPBE": 0.05}, "barrier_of_the_host's_own_atom_eV": {"r²SCAN": 1.77, "PBEsol": 1.96, "RPBE": 1.72}, "vacancy's_formation_energy_with_no_guest_eV": {"r²SCAN": 3.44, "PBEsol": 4.07, "RPBE": 3.24}, "log10_of_the_hop's_rate_per_s": {"100 °C": {"r²SCAN": -10.7, "PBEsol": -14.4, "RPBE": -10.4, "spread": 4.0}, "400 °C": {"r²SCAN": 0.1, "PBEsol": -2.0, "RPBE": 0.2, "spread": 2.2}}, "in_r²SCAN": {"with_no_vacancy": {"distance_from_the_site_Å": 0.1, "neighbours": {"C": {"count": 4, "shortest_Å": 2.12, "mean_Å": 2.25}, "Ta": {"count": 13, "shortest_Å": 2.99, "mean_Å": 3.28}}, "charge_e": 0.8, "volume_Å³": 17.1, "moment_μB": 0.0}, "at_the_start": {"neighbours": {"C": {"count": 4, "shortest_Å": 2.01, "mean_Å": 2.24}, "Ta": {"count": 12, "shortest_Å": 3.02, "mean_Å": 3.31}}, "charge_e": 0.95, "volume_Å³": 17.1, "moment_μB": 0.0, "atoms_near": "C -1.88 -0.01 0.72; C 1.52 1.20 1.01; C 0.63 1.36 -1.84; C -0.05 -1.43 -1.90; Ta 0.79 -2.31 1.79; Ta 1.76 -0.33 -2.47; Ta 0.83 0.57 2.91; Ta 2.09 2.31 -0.73; Ta -1.37 -0.19 -2.92; Ta 3.37 -0.08 0.28; Ta 1.12 -3.02 -1.10; Ta -1.96 -1.16 2.53; C -1.80 2.88 0.34; Ta 0.18 3.08 1.45; Ta -3.17 1.08 -0.73; C -0.03 1.48 -3.13; Ta -0.65 3.12 -1.54; Ta -2.59 1.52 1.96"}, "at_the_top": {"neighbours": {"C": {"count": 3, "shortest_Å": 1.97, "mean_Å": 2.25}, "Ta": {"count": 9, "shortest_Å": 2.68, "mean_Å": 3.28}}, "charge_e": 0.79, "volume_Å³": 19.5, "moment_μB": 0.6, "cell's_moment_μB": 0.6, "moment's_size_in_each_method_μB": {"r²SCAN": 0.6, "PBEsol": 0.0, "RPBE": 0.4}, "atoms_near": "C -1.72 0.63 0.73; C 0.47 -0.57 -2.01; C 0.27 -2.62 0.24; Ta 1.34 -1.43 1.83; Ta -1.46 -0.32 2.58; Ta 1.71 -2.15 -1.19; Ta -0.88 0.70 -2.97; C 2.09 2.25 1.05; Ta 2.23 0.62 -2.46; C 1.27 2.43 -2.04; Ta 1.36 1.41 2.80; Ta -2.64 2.12 -0.74"}, "moving_most_across_the_top": "the guest", "at_the_end": {"neighbours": {"C": {"count": 4, "shortest_Å": 2.06, "mean_Å": 2.18}, "Ta": {"count": 9, "shortest_Å": 2.94, "mean_Å": 3.21}}, "charge_e": 1.27, "volume_Å³": 15.8, "moment_μB": 0.0}, "jump_Å": 2.45, "neighbours_left_behind": 9, "other_atoms_that_moved_over_1_Å": [], "band": [[0.0, 0.0], [0.1, 0.04], [0.4, 0.62], [1.0, 1.79], [1.8, 1.09], [2.4, 0.51], [2.5, 0.21], [2.5, 0.11]], "moved_with_spin": false, "rise_in_the_cell's_pressure_from_start_to_top_GPa": 1.3, "estimated_change_at_a_relaxed_volume_eV": {"barrier": -0.03}}}], "run_times": ["r²SCAN relaxations and elastic bands in our DFT code, for a hop into a vacancy, 7 runs (111 atoms): 25 to 54 s each on one H200.", "searches for lower electronic states, and single points in r²SCAN, PBEsol and RPBE, in our DFT code, 10 runs (111 to 112 atoms): 33 to 118 s each on one H200.", "a search for paths on the learned potential PET-MAD-S 1.6, 4 runs (111 atoms): 640 to 785 s each on 4 vCPUs (AMD EPYC).", "r²SCAN relaxations in our DFT code, of a guest on the host's site, 4 runs (112 atoms): 176 to 229 s each on 8 vCPUs (AMD EPYC).", "searches for lower electronic states, and single points in r²SCAN, PBEsol and RPBE, in our DFT code, 4 runs (112 atoms): 733 to 1,555 s each on 16 vCPUs (AMD EPYC).", "r²SCAN relaxations and elastic bands in our DFT code, for a hop into a vacancy (111 atoms): 910 s on 16 vCPUs (AMD EPYC).", "r²SCAN relaxation of an element's crystal in our DFT code, 2 runs (1 atoms): 9 to 11 s each on 8 vCPUs (AMD EPYC).", "PBEsol relaxation of an element's crystal in our DFT code, 2 runs (1 atoms): 7 to 8 s each on 8 vCPUs (AMD EPYC).", "RPBE relaxation of an element's crystal in our DFT code, 2 runs (1 atoms): 8 to 9 s each on 8 vCPUs (AMD EPYC).", "searches for lower electronic states, and single points in r²SCAN, PBEsol and RPBE, in our DFT code (112 atoms): 33 s on one H100."]}